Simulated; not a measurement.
{"formula": "La2MnScS5", "space_group": "Cmc2_1", "property": "orbital make-up of the electronic states", "method": {"name": "r²SCAN, with Löwdin's projections of the states", "program": "our DFT code", "known_error": "In our tests on 61 crystals, our DFT code and VASP agreed within 0.05 eV on a centre and 1 point on a share nine times in ten, but another choice of orbitals often changes a share by 10 to 60% of itself, and typically moves a centre by 0.1 eV, or by 0.3 for an early metal's d and 0.7 for a metal's p."}, "notes": ["Our DFT code projects the states on free atoms' orbitals, made orthogonal by Löwdin's method, and our own script averages over energy, so counts and shares are approximate.", "A shell's centre is the mean energy of the middle 80% of its filled states, over all its element's atoms, and its marks are the means around their 10% and 90% points. Its count includes its share of the bonds, so a formally empty shell has one too.", "Energies are from the Fermi level, and states are counted down to −12 eV, or −17 for La 5d, Sc 3d and S 3p. A shell may have gaps between its marks, so its centre is a mean and needn't be a level. Weight in a distant band can pull a mark far out, and the centre too.", "Densities of states are of both spins, and are converged to about 5%, except beside narrow peaks and in dips. Those at the Fermi level are averaged over about 0.1 eV, so beside a steep edge they take in its tail.", "The rest of the states lies in shells that aren't named, such as most elements' outer s, or in no orbital, as between the atoms. Most metals' empty p shells aren't projected on, so their neighbours' counts and shares take in part of that weight.", "The d shells of La and Sc are wide enough to take in part of the neighbours' states, so their weight in the filled states and at the Fermi level can be too high.", "The f shell of La is empty in the free atom, so its count is mixed in from other states, and its weight in the filled states and at the Fermi level depends much on the projection.", "The remaining notes are on the crystal's structure and ground state.", "Without a U, r²SCAN can turn an insulating sulfide or selenide with moments into a metal, as r²SCAN did GaV₄S₈ in our tests, though most such metals had no gap in HSE06 either.", "r²SCAN can give a metal moments that are too large, or that the real one lacks, and can choose the wrong order."], "structure": {"cell": {"a": 3.927, "b": 16.695, "c": 11.937}, "sites": [["La", "4a", 0, 0.114, 0], ["La", "4a", 0, 0.1338, 0.3771], ["Mn", "4a", 0, 0.4489, 0.2359], ["Sc", "4a", 0, 0.2022, 0.6713], ["S", "4a", 0, 0.0505, 0.6305], ["S", "4a", 0, 0.288, 0.0249], ["S", "4a", 0, 0.3124, 0.3212], ["S", "4a", 0, 0.3561, 0.6845], ["S", "4a", 0, 0.4947, 0.9138]], "relaxed_in": "r²SCAN", "starting_structure": "a calculated one from the Alexandria database"}, "values": {"filled_shells": {"La 5d": {"electrons_per_atom": 1.8, "centre_eV": null, "lower_mark_eV": null, "upper_mark_eV": -1.4}, "La 4f": {"electrons_per_atom": 0.2, "centre_eV": -3.32, "lower_mark_eV": -5.2, "upper_mark_eV": -0.2}, "Mn 3d": {"electrons_per_atom": 5.4, "centre_eV": -4.11, "lower_mark_eV": -5.9, "upper_mark_eV": -2.3}, "Sc 3d": {"electrons_per_atom": 1.7, "centre_eV": null, "lower_mark_eV": null, "upper_mark_eV": -0.4}, "S 3p": {"electrons_per_atom": 4.7, "centre_eV": -4.62, "lower_mark_eV": -6.1, "upper_mark_eV": -3.0}}, "states_at_the_fermi_level_per_eV_per_atom": 0.44, "mean_states_per_eV_per_atom_in_ranges_from_the_fermi_level": {"−1.5 to 0 eV": 0.076, "−0.3 to 0 eV": 0.2, "0 to 0.3 eV": 0.63, "0 to 1.5 eV": 1.95}, "shares_at_the_fermi_level_percent": {"Sc 3d": 34, "La 5d": 24, "Mn 3d": 18, "La 4f": 11, "S 3p": 6, "the rest": 7}, "states_at_the_fermi_level_per_eV_per_atom_of_its_element": {"La 5d": 0.46, "La 4f": 0.21, "Mn 3d": 0.72, "Sc 3d": 1.35, "S 3p": 0.047}}, "ground_state": {"method": "r²SCAN", "program": "our DFT code", "energy_above_hull_meV_per_atom": 33, "magnetic_order": "antiferromagnetic"}, "notes_on_the_results": {"notes": ["Part of La 5d lies far down, among the s bands, which pull its lower mark down to −12.9 eV, and can pull its centre too, which comes out at −5.27 eV, so neither is given as a value.", "Part of Sc 3d lies far down, among the s bands, which pull its lower mark down to −10.1 eV, and can pull its centre too, which comes out at −4.19 eV, so neither is given as a value.", "Within 1.5 eV of the Fermi level the density of states, per eV and atom and averaged over about 0.1 eV, is highest (6.63) at +1.45 eV. Unaveraged, it is under 0.002, as in a gap or a very light band, from about −1.98 to −1.18 eV."]}, "run_times": {"this_property": ["Our DFT code, r²SCAN single point with density of states (36 atoms, 75 k-points, 432-point k-mesh for the density of states, spin-polarised): 25 min on 16 vCPUs (AMD EPYC)."]}}